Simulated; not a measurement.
{"formula": "PtS2", "space_group": "R-3m", "property": "Seebeck coefficient against doping and temperature", "of": {"carriers": "holes"}, "method": {"name": "Boltzmann equation at a constant relaxation time, on r²SCAN's bands with spin–orbit coupling and without rVV10", "program": "The DFT code and BoltzTraP2 26.3.1", "known_error": "In our only tests with gaps over 1 eV in r²SCAN, on three oxides and TiCoSb, whose gaps reach 2.2 eV, it fell short of all 14 measured coefficients, typically by a third."}, "notes": ["BoltzTraP2 interpolated the bands from 466 k-points that symmetry leaves distinct, and misses further points near the edges by about 1 meV.", "Each mass is that of one parabolic band with as many holes and the same conductivity or Seebeck coefficient. Those are of the holes alone, and count the undoped crystal's own among them.", "The values without an axis are for grains of all orientations side by side.", "While one sign of carrier conducts, the coefficient depends on how the relaxation time changes with energy, and not on its length. The second set of values has scattering in proportion to the density of states, which in doped crystals missed measurements by more, nearly always falling short, and sometimes had the wrong sign.", "Doping only moves the Fermi level in the static crystal's bands, which is crude at 10²¹ per cm³. Phonon drag and polarons are left out, and whether the crystal can be so doped or so heated isn't calculated.", "The remaining notes are on the crystal's structure and ground state.", "The gap in r²SCAN+rVV10 is typically 20 to 30% too narrow, by our tests."], "caution": "Some of these results are doubtful; see the notes after them.", "values": {"net_doping_per_cm3": [1e+18, 1e+19, 1e+20, 1e+21], "seebeck_coefficient_microvolt_per_K": {"300 K": [711, 513, 318, 141], "600 K": [785, 587, 389, 193], "900 K": [405, 611, 419, 220]}, "seebeck_coefficient_with_scattering_by_density_of_states_microvolt_per_K": {"300 K": [646, 449, 258, 122], "600 K": [775, 577, 381, 203], "900 K": [134, 611, 427, 234]}, "seebeck_coefficient_by_axis_microvolt_per_K": {"a": {"300 K": [719, 521, 326, 147], "600 K": [791, 593, 395, 198], "900 K": [459, 616, 423, 224]}, "c": {"300 K": [678, 480, 284, 107], "600 K": [751, 552, 355, 161], "900 K": [125, 574, 389, 193]}}, "conductivity_over_relaxation_time_1e18_per_ohm_m_s": {"300 K": [0.022, 0.22, 2.2, 20], "600 K": [0.02, 0.2, 2.0, 19], "900 K": [0.028, 0.19, 1.9, 18]}, "conductivity_over_relaxation_time_by_axis_1e18_per_ohm_m_s": {"a": {"300 K": [0.027, 0.27, 2.6, 25], "600 K": [0.025, 0.25, 2.5, 25], "900 K": [0.035, 0.25, 2.4, 24]}, "c": {"300 K": [0.013, 0.13, 1.3, 9.7], "600 K": [0.0089, 0.089, 0.88, 7.6], "900 K": [0.013, 0.073, 0.72, 6.6]}}, "undoped_seebeck_coefficient_microvolt_per_K": {"600 K": -484, "900 K": -347}, "undoped_seebeck_coefficient_with_scattering_by_density_of_states_microvolt_per_K": {"600 K": -844, "900 K": -520}, "undoped_seebeck_coefficient_by_axis_microvolt_per_K": {"a": {"600 K": -405, "900 K": -284}, "c": {"600 K": -736, "900 K": -561}}, "undoped_conductivity_over_relaxation_time_1e18_per_ohm_m_s": {"600 K": 0.0003, "900 K": 0.026}, "undoped_conductivity_over_relaxation_time_by_axis_1e18_per_ohm_m_s": {"a": {"600 K": 0.00035, "900 K": 0.03}, "c": {"600 K": 0.00022, "900 K": 0.018}}, "undoped_carriers_of_each_sign_per_cm3": {"600 K": 4300000000000000.0, "900 K": 3.9e+17}, "fermi_level_below_the_valence_band_top_eV": {"300 K": [-0.15, -0.09, -0.03, 0.05], "600 K": [-0.35, -0.23, -0.11, 0.02], "900 K": [-0.56, -0.39, -0.21, -0.02]}, "conductivity_mass_in_electron_masses": {"300 K": [1.3, 1.3, 1.3, 1.4], "600 K": [1.4, 1.4, 1.4, 1.5], "900 K": [1.5, 1.5, 1.5, 1.5]}, "seebeck_mass_in_electron_masses": {"300 K": [5.4, 5.4, 5.4, 5.6], "600 K": [4.8, 4.8, 4.8, 4.5], "900 K": [4.0, 4.0, 4.0, 3.8]}, "highest_power_factor_over_relaxation_time_1e10_W_per_m_K2_s": {"300 K": 40, "600 K": 71, "900 K": 89}, "doping_at_that_power_factor_per_cm3": {"300 K": 9e+20, "600 K": 1e+21, "900 K": 1e+21}, "seebeck_coefficient_at_that_power_factor_microvolt_per_K": {"300 K": 152, "600 K": 193, "900 K": 220}, "gap_of_these_bands_eV": 1.2}, "structure": {"cell": {"a": 3.529, "c": 16.569}, "sites": [["Pt", "3a", 0, 0, 0], ["S", "6c", 0, 0, 0.2583]], "relaxed_in": "r²SCAN+rVV10", "starting_structure": "a calculated one from the Open Quantum Materials Database"}, "ground_state": {"method": "r²SCAN+rVV10", "program": "dft", "energy_above_hull_meV_per_atom": 9, "magnetic_order": "none"}, "notes_on_the_results": {"notes": ["The undoped crystal's own electrons and holes change the coefficient by 10 μV/K or more up to 10¹⁸ per cm³ at 900 K, and the second set's often at heavier doping and lower temperature too. Those values hang on the gap, and on giving electrons and holes the same relaxation time. r²SCAN usually makes a gap too narrow. HSE06 gives these bands a gap of 1.77 eV.", "The bands have a gap of 1.20 eV, against a gap of 1.18 eV without spin–orbit coupling.", "Within 0.3 eV of their top, the valence bands have maxima at a point near k = (0.17, 0, 0.72) (6 valleys). Here k is in the reciprocal axes of the conventional cell. Valleys with a barrier of under 15 meV between them count as one.", "The undoped values hang on the gap, and the coefficient above all on the assumption that electrons and holes have the same relaxation time. At 600 K they hold only for a perfect crystal, since a real one's defects can outnumber so few carriers. At 600 K the coefficient can be tens of μV/K off, since the sums count no state over 18 kT from the Fermi level. At 300 K the gap is too wide for the sums to give them.", "The highest power factor is sought among the dopings of 10¹⁷ to 10²¹ per cm³ that give the coefficient the carriers' own sign, and leave the Fermi level within 0.5 eV of the gap. At 600 and 900 K it is still rising at one of those limits.", "The remaining notes are on the crystal's structure and ground state.", "The crystal lies 9 meV per atom above another structure of this formula, a measured one (COD 1541044) in space group P-3m1."]}, "run_times": {"this_property": ["r²SCAN single point, 2 runs (3 atoms): 4 s (196 k-points) and 9 s (784 k-points) on 4 vCPUs.", "r²SCAN single point with band energies, 2 runs (3 atoms, 196 k-points): 4 s (bands at 31 k-points) and 5 s (bands at 100 k-points) on 4 vCPUs (Intel Xeon).", "r²SCAN+SOC single point with band energies, 2 runs (3 atoms, 196 k-points): 10 s (bands at 88 k-points) and 12 s (bands at 148 k-points) on 4 vCPUs (Intel Xeon).", "r²SCAN+SOC single point with band energies (3 atoms, 196 k-points, bands at 266 k-points): 12 s on 16 vCPUs (Intel Xeon).", "BoltzTraP2, band interpolation and Boltzmann transport (3 atoms, 5 bands, 466 irreducible k-points): 9 s on 4 vCPUs (AMD EPYC).", "BoltzTraP2, band interpolation and search for valleys (3 atoms, 5 bands, 466 irreducible k-points): 6 s on 4 vCPUs (AMD EPYC).", "Together these used 7.1 vCPU-minutes."]}}